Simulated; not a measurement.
{"formula": "Y3MoO7", "space_group": "C222_1", "property": "band gap", "method": {"name": "HSE06, without phonons or spin–orbit coupling", "program": "dft", "known_error": "In our one test on a magnet of a 4d or 5d metal HSE06's gap was about 2 eV wider than the measured one, and in 44 magnetic insulators of 3d metals it missed by 0.7 eV on average."}, "notes": ["The least direct gap is taken within one spin.", "HSE06's band edges were sought on its k-mesh, at points where the ground state's bands lie at or near their edges, and where its own levels pointed to a narrower gap. So a place that symmetry doesn't fix is usually taken from those bands, and is only rough.", "An atomic sphere holds only a third to three quarters of a 4d or 5d ion's spin.", "Coordinates of k are in the reciprocal axes of the conventional cell.", "The remaining notes are on the crystal's structure and ground state.", "The gap in r²SCAN+U may be too narrow, but a U on Mo or W can also open a gap in a crystal that is really a metal.", "r²SCAN+U can choose the wrong magnetic order, or give one to a crystal that really has none.", "A U can give moments to a compound with one d electron that really has none, as it does the metal SrVO₃, and VO₂, whose ions really pair."], "caution": "Some of these results are doubtful; see the notes after them.", "values": {"band_gap_eV": 1.33, "gap_type": "indirect", "valence_top_at": "near k = (0, 0, 0.25)", "conduction_bottom_at": "Γ", "least_direct_gap_eV": 1.4, "least_direct_gap_at": "Γ", "sizes_of_the_largest_moments_within_atomic_spheres_μB": {"Mo": 0.52}}, "structure": {"cell": {"a": 7.443, "b": 10.436, "c": 7.407}, "sites": [["Y", "4a", 0.0246, 0, 0], ["Y", "8c", 0.2321, 0.2675, 0.7545], ["Mo", "4a", 0.5017, 0, 0], ["O", "4b", 0, 0.1307, 0.25], ["O", "4b", 0, 0.5727, 0.25], ["O", "4b", 0, 0.8631, 0.25], ["O", "8c", 0.1873, 0.375, 0.0353], ["O", "8c", 0.2027, 0.3783, 0.4737]], "relaxed_in": "r²SCAN+U (U = 2.7 eV on Mo)", "starting_structure": "a calculated one from the Alexandria database"}, "ground_state": {"method": "r²SCAN+U", "program": "dft", "energy_above_hull_meV_per_atom": 1, "band_gap_eV": 1.07, "magnetic_order": "ferromagnetic", "kind_of_order_is_decided_in_this_method": false}, "notes_on_the_results": {"notes": ["At their nearest, the two edges' k-points lie 0.21 Å⁻¹ apart.", "Both edges belong to the majority spin.", "HSE06 can hold up moments and open a false gap in a compound of a 4d or 5d metal that is really a metal, as many ruthenates and molybdates are.", "The remaining notes are on the crystal's structure and ground state.", "The magnetic order is undecided, since the lowest states are too close to rank with confidence.", "The gap depends on the order: in r²SCAN+U and on the same k-points, another state, with opposed spins and no net moment, has a gap that is 0.17 eV wider."]}, "run_times": {"this_property": ["HSE06 single point with band energies, 2 runs (22 atoms, 36 k-points, bands at 1 k-point, spin-polarised): 2.3 to 2.6 min each on 16 vCPUs (AMD EPYC).", "PBEsol+U single point, 2 runs (22 atoms, 8 k-points, spin-polarised): 8 to 9 s each on 4 vCPUs (AMD EPYC).", "PBEsol+U search for the lowest filling of the orbitals (22 atoms, 8 k-points, spin-polarised, light settings): 57 s on 4 vCPUs (AMD EPYC).", "Together these used 84 vCPU-minutes."]}}